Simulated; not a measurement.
{"formula": "Sc2Al3Si2", "space_group": "C2/m", "property": "orbital make-up of the electronic states", "method": {"name": "r²SCAN, with Löwdin's projections of the states", "program": "our DFT code", "known_error": "In our tests on 61 crystals, our DFT code and VASP agreed within 0.05 eV on a centre and 1 point on a share nine times in ten, but another choice of orbitals often changes a share by 10 to 60% of itself, and typically moves a centre by 0.1 eV, or by 0.3 for an early metal's d and 0.7 for a metal's p."}, "notes": ["Our DFT code projects the states on free atoms' orbitals, made orthogonal by Löwdin's method, and our own script averages over energy, so counts and shares are approximate.", "A shell's centre is the mean energy of the middle 80% of its filled states, over all its element's atoms, and its marks are the means around their 10% and 90% points. Its count includes its share of the bonds, so a formally empty shell has one too.", "Energies are from the Fermi level, and states are counted down to −17 eV. A shell may have gaps between its marks, so its centre is a mean and needn't be a level. Weight in a distant band can pull a mark far out, and the centre too.", "Densities of states are of both spins, and are converged to about 5%, except beside narrow peaks and in dips. Those at the Fermi level are averaged over about 0.1 eV, so beside a steep edge they take in its tail.", "The rest of the states lies in shells that aren't named, such as most elements' outer s, or in no orbital, as between the atoms. Most metals' empty p shells aren't projected on, so their neighbours' counts and shares take in part of that weight.", "The d shell of Sc is wide enough to take in part of the neighbours' states, so its weight in the filled states and at the Fermi level can be too high."], "values": {"filled_shells": {"Sc 3d": {"electrons_per_atom": 2.1, "centre_eV": -2.07, "lower_mark_eV": -6.1, "upper_mark_eV": -0.4}, "Al 3p": {"electrons_per_atom": 2.2, "centre_eV": -4.09, "lower_mark_eV": -9.2, "upper_mark_eV": -1.1}, "Si 3p": {"electrons_per_atom": 3.1, "centre_eV": -3.87, "lower_mark_eV": -7.6, "upper_mark_eV": -1.3}}, "states_at_the_fermi_level_per_eV_per_atom": 0.28, "mean_states_per_eV_per_atom_in_ranges_from_the_fermi_level": {"−1.5 to 0 eV": 0.41, "−0.3 to 0 eV": 0.34, "0 to 0.3 eV": 0.26, "0 to 1.5 eV": 0.42}, "shares_at_the_fermi_level_percent": {"Sc 3d": 51, "Al 3p": 22, "Si 3p": 14, "the rest": 13}, "states_at_the_fermi_level_per_eV_per_atom_of_its_element": {"Sc 3d": 0.5, "Al 3p": 0.15, "Si 3p": 0.14}}, "structure": {"cell": {"a": 9.634, "b": 3.908, "c": 6.367, "beta": 99.04}, "sites": [["Sc", "4i", 0.3838, 0, 0.6795], ["Al", "2a", 0, 0, 0], ["Al", "4i", 0.3046, 0, 0.1353], ["Si", "4i", 0.097, 0, 0.6348]], "relaxed_in": "r²SCAN", "starting_structure": "a calculated one from the Alexandria database"}, "ground_state": {"method": "r²SCAN", "program": "our DFT code", "energy_above_hull_meV_per_atom": 0, "magnetic_order": "none"}, "notes_on_the_results": {"notes": ["Within 1.5 eV of the Fermi level the density of states, per eV and atom and averaged over about 0.1 eV, is highest (0.82) at the upper end of that range. Within 1.5 eV of the Fermi level it is lowest (0.20) at +0.50 eV."]}, "run_times": {"this_property": ["Our DFT code, r²SCAN single point with density of states (7 atoms, 600 k-points, 3,564-point k-mesh for the density of states): 23 s on 16 vCPUs (AMD EPYC)."]}}